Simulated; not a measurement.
{"formula": "Rb3AcU2O9", "space_group": "P-3m1", "property": "electric field gradients and quadrupole couplings", "method": {"name": "r²SCAN", "program": "dft", "known_error": "In our tests on 74 crystals, 83 quadrupole couplings of various elements lay typically 10% from the measured ones, and within 25% four times in five, though small ones can be far off."}, "notes": ["The gradients are for atoms at rest. Vzz is the tensor's principal value of largest size. A coupling is the size of eQVzz/h, for the isotope's tabulated quadrupole moment Q (Stone, IAEA, INDC(NDS)-0833, 2021). A site's number counts its element's sites in the structure's order. The gradients are calculated with harder PAW data than usual, which can change the gradients at elements other than U by about a tenth.", "Spin–orbit coupling is left out, which can move the gradients at and beside U. In our tests it moved some heavy elements' by next to nothing, and Bi's in Bi₂Se₃ by over half.", "The remaining notes are on the crystal's structure and ground state.", "Where empty 5f levels set the gap, that in r²SCAN can be far narrower than a hybrid functional's, and we haven't tested it against measurement.", "With spin–orbit coupling a gap in r²SCAN is usually too narrow, so it needn't be nearer the real one than the gap without."], "structure": {"cell": {"a": 6.281, "c": 7.731}, "sites": [["Rb", "1a", 0, 0, 0], ["Rb", "2d", "1/3", "2/3", 0.3333], ["Ac", "1b", 0, 0, 0.5], ["U", "2d", "1/3", "2/3", 0.8435], ["O", "3e", 0.5, 0, 0], ["O", "6i", 0.1818, 0.8182, 0.6918]], "relaxed_in": "r²SCAN", "starting_structure": "a calculated one from the Alexandria database"}, "values": {"sites": {"Rb1": {"Vzz_1e21_V_per_m2": 1.08, "asymmetry": 0.0, "isotope": "87Rb", "quadrupole_coupling_size_MHz": 3.48, "highest_NQR_line_MHz": 1.74}, "Rb2": {"Vzz_1e21_V_per_m2": -0.29, "asymmetry": 0.0, "isotope": "87Rb", "quadrupole_coupling_size_MHz": 0.926, "highest_NQR_line_MHz": 0.463}, "Ac": {"Vzz_1e21_V_per_m2": -11.8, "asymmetry": 0.0}, "U": {"Vzz_1e21_V_per_m2": 11.9, "asymmetry": 0.0, "Vzz_axis": "along c"}, "O1": {"Vzz_1e21_V_per_m2": 3.26, "asymmetry": 0.04, "isotope": "17O", "quadrupole_coupling_size_MHz": 2.02, "highest_NQR_line_MHz": 0.606}, "O2": {"Vzz_1e21_V_per_m2": 0.66, "asymmetry": 0.22, "isotope": "17O", "quadrupole_coupling_size_MHz": 0.407, "highest_NQR_line_MHz": 0.121}}}, "ground_state": {"method": "r²SCAN", "program": "dft", "energy_above_hull_meV_per_atom": 23, "magnetic_order": "none"}, "run_times": {"this_property": ["r²SCAN single point with electric field gradients (15 atoms, 144 k-points, 800 eV cutoff): 56 s on 4 vCPUs (AMD EPYC)."]}}